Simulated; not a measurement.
{"formula": "Y4MgZnAl2", "space_group": "R-3m", "property": "optical response and colour of a metal", "method": {"name": "r²SCAN", "program": "our DFT code", "known_error": "In our tests on 21 metals, its reflectance near 633 nm missed the measured one by 4 percentage points in the median, but by 19 to 28 in copper, TiN and AuAl₂, and in an earlier test by 38 in VN."}, "notes": ["The spectrum is that of independent particles, without local fields or spin–orbit coupling. The free electrons' damping isn't calculated, but taken as 0.1 eV. The transitions between bands are smeared by 0.1 eV, and their lifetimes, which would smooth peaks and dips, are left out.", "A reflectance is a flat surface's at normal incidence, and the colour is that of its mirror reflection in daylight. They and ε are means over polarisations. The film is free-standing and has that mean ε, and the sunlight is AM1.5G. The sphere is far smaller than the wavelength, and a value for a range is a mean over photon energy.", "The lowest plasmon is taken as the first energy at which ε₁ rises through zero with an ε₂ under 2, or under 5 if that zero is sharp. The strongest peak of energy loss can lie far higher. Over 8 eV ε₁ often grazes zero, so the plasmon can be many eV wide, and another zero could have counted. Its energy hasn't been tested against measurement."], "values": {"unscreened_plasma_energy_of_free_electrons_eV": 2.87, "least_unscreened_plasma_energy_over_polarisations_eV": 2.76, "polarisation_of_plasmon_and_onset": "along c", "lowest_plasmon_eV": 12.95, "interband_onset_eV": null, "reflectance_percent": {"450 nm": 56, "550 nm": 56, "633 nm": 57, "650 nm": 57}, "permittivity_at_633_nm": {"ε1": 1.9, "ε2": 26}, "interband_ε2": {"0.5 eV": 15, "0.75 eV": 21, "1 eV": 13, "1.25 eV": 24, "1.5 eV": 29, "2 eV": 25, "3 eV": 14, "5 eV": 4.4}, "colour_CIELAB": {"L*": 80, "a*": 2, "b*": 0, "C*": 2}, "sunlight_absorbed_by_an_opaque_piece_percent": 46, "daylight_through_a_10_nm_film_percent": 20, "width_of_hyperbolic_range_eV": 0.0, "absorption_of_a_small_sphere_in_water_um2_per_um3": {"400 to 700 nm": 14, "700 to 1350 nm": 3.7}, "mean_interband_ε2_from_800_to_2500_nm": 21}, "structure": {"cell": {"a": 5.142, "c": 25.196}, "sites": [["Y", "6c", 0, 0, 0.1296], ["Y", "6c", 0, 0, 0.3802], ["Mg", "3a", 0, 0, 0], ["Zn", "3b", 0, 0, 0.5], ["Al", "6c", 0, 0, 0.2549]], "relaxed_in": "r²SCAN", "starting_structure": "a calculated one from the Alexandria database"}, "ground_state": {"method": "r²SCAN", "program": "our DFT code", "energy_above_hull_meV_per_atom": 0, "magnetic_order": "none"}, "repeats": [{"of": "a metal's optical spectrum", "report": ["Where the record gives no value, any figure that this repeat has for it isn't a value either.", "Optical spectrum by independent particles, in VASP with r²SCAN, on the structure that r²SCAN relaxed in our DFT code, without local fields or spin–orbit coupling. It takes from our DFT code what the highest bands add to ε₁. The free electrons' damping isn't calculated, but taken as 0.1 eV. VASP smears the transitions by 0.25 eV, against 0.1 in our DFT code, so more of the lowest ones' absorption can show at 0.5 eV.", "The free electrons' plasma energy is 2.88 eV (2.8 across c and 3.1 along c). The mean ε₁ first rises through zero at 0.60 eV, but with an ε₂ of 26 that is too damped to count as a plasmon. The lowest zero that is sharp, or has little loss, is the plasmon at 12.90 eV.", "The transitions between bands give a mean ε₂ of 25 at 0.5 eV, 17 at 1 eV, 25 at 2 eV, 14 at 3 eV and 4.4 at 5 eV. Up to 8 eV, it has peaks of 28 at 1.7 eV and 5.7 at 6.3 eV. It is already over 1 at 0.3 eV, the lowest energy that is looked at, so no onset is given. A clear window, in which it stays under 1 just above the plasmon, is looked for only where the plasmon lies under 5 eV.", "At 633 nm (1.96 eV) the mean ε is 1.6 + 26i, which carries no surface plasmon at this wavelength, so that the quality −ε₁/ε₂ counts as 0, and a flat surface reflects 57%, as a mean over polarisations.", "It reflects 56% at 450 nm, 56% at 550 nm and 57% at 650 nm. In daylight that is a lightness L* of 79, with a* = 1 (red is positive and green negative) and b* = 0 (yellow is positive and blue negative), for a chroma of 1.", "An opaque piece absorbs 46% of sunlight (AM1.5G), and a free film 10 nm thick, with its ε averaged over directions, would pass 20% of daylight.", "A sphere of it in water, far smaller than the wavelength, has a cross-section for absorption, in μm² for each μm³, of 14 from 400 to 700 nm and 3.9 from 700 to 1350 nm, as means over photon energy. It has no strong, clear peak between 0.5 and 5 eV, but rises to 109 by 5 eV. The sphere's plasmon needs ε₁ near −3.5 and a small ε₂.", "From 800 to 2500 nm the transitions between bands give a mean ε₂ of 22. Within that range their ε₂ is 25 at 0.5 eV, 20 at 0.75 eV, 17 at 1 eV, 22 at 1.25 eV and 28 at 1.5 eV.", "Between 0.3 and 8 eV, ε₁ has opposite signs for two polarisations over no range that is 0.05 eV wide, so it isn't hyperbolic.", "These values are from the mean of the spectra on several k-meshes, whose plasma energies are 2.8, 2.9 and 2.9 eV."]}], "notes_on_the_results": {"notes": ["The free electrons' plasma energy is 2.87 eV (2.8 across c and 3.1 along c). The plasmon is given for light polarised along c, where the crystal conducts best. That polarisation's ε₁ first rises through zero at 0.53 eV, but with an ε₂ of 19 that is too damped to count as a plasmon. The lowest zero that is sharp, or has little loss, is the plasmon at 12.95 eV.", "Up to 8 eV, the mean ε₂ of the transitions between bands has local peaks of 29 at 1.6 eV and 6.1 at 6.2 eV. For light polarised along c, the ε₂ of the transitions between bands is already over 1 at 0.3 eV, the lowest energy that is looked at, so no onset is given. A clear window, in which it stays under 1 just above the plasmon, is looked for only where the plasmon lies under 5 eV.", "The absorption of a small sphere of it in water has no strong, clear peak between 0.5 and 5 eV, but rises to 110 μm² per μm³ by 5 eV. The sphere's plasmon needs ε₁ near −3.5 and a small ε₂."]}, "run_times": {"this_property": ["Our DFT code, r²SCAN single point with independent-particle optics (8 atoms, 338 k-points, 74 empty bands): 20 min on 4 vCPUs (AMD EPYC)."]}}